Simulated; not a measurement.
{"formula": "C2H10N2Nd2O16S4", "space_group": "P-1", "property": "large polarons", "method": {"name": "r²SCAN+rVV10, by Fröhlich's model and Feynman's solution of it, from the band masses, the Born charges and the vibrations at Γ, with the response to a field in r²SCAN", "program": "our DFT code", "known_error": "In our tests on six simple semiconductors and halides, the electrons' coupling lay within 20% of the value that follows from measurements in five (listed by Devreese, arXiv:cond-mat/0004497) and was half of it in CuCl (whose measured phonon we took from memory), and holes, edges of d or f bands and compounds of Pb, Bi or Po weren't tested; none of those tests used our PAW files with 4f in the core."}, "notes": ["With 4f held in the core, the band edges are those of the other electrons, and the real crystal may have a 4f level between them.", "Masses are in electron masses, at the polar phonons' energy from each band edge, and α is the Fröhlich coupling. The model leaves out short-range forces, which can trap a carrier whatever its α.", "Here k is in the reciprocal vectors of the cell that is given.", "The remaining notes are on the crystal's structure and ground state.", "Nd is calculated as trivalent, with its 4f electrons held in the core, so their moment and levels are left out. Its PAW file is pslibrary's, regenerated with an added f projector that was set by agreement with VASP.", "The gap in r²SCAN+rVV10 is usually too narrow, but the 4f levels that are left out, above all Pr's and Tb's, can really lie inside a wide gap, and make the real one narrower still."], "structure": {"cell": {"a": 5.447, "b": 7.15, "c": 9.681, "alpha": 86.56, "beta": 82.7, "gamma": 80.14}, "sites": [["N", "2i", 0.2188, 0.2656, 0.0085], ["H", "2i", 0.0656, 0.4386, 0.8482], ["H", "2i", 0.0882, 0.1758, 0.0243], ["H", "2i", 0.2624, 0.5414, 0.9429], ["H", "2i", 0.2913, 0.276, 0.1009], ["H", "2i", 0.365, 0.2077, 0.9379], ["Nd", "2i", 0.2062, 0.2214, 0.4597], ["C", "2i", 0.1133, 0.456, 0.952], ["S", "2i", 0.2917, 0.8399, 0.7452], ["S", "2i", 0.2989, 0.7143, 0.3343], ["O", "2i", 0.1006, 0.7381, 0.7034], ["O", "2i", 0.1251, 0.5751, 0.386], ["O", "2i", 0.1547, 0.8974, 0.3935], ["O", "2i", 0.202, 0.9359, 0.8742], ["O", "2i", 0.3391, 0.7303, 0.1839], ["O", "2i", 0.3695, 0.9731, 0.6283], ["O", "2i", 0.4661, 0.3418, 0.6029], ["O", "2i", 0.4707, 0.2968, 0.2418]], "relaxed_in": "r²SCAN+rVV10", "starting_structure": "a measured one from the Crystallography Open Database"}, "values": {"electron_frohlich_coupling": 8.42, "electron_polaron_binding_meV": null, "electron_polaron_mass_m_e": null, "hole_frohlich_coupling": 13.5, "hole_polaron_binding_meV": null, "hole_polaron_mass_m_e": null, "mean_longitudinal_polar_phonon_meV": 52}, "ground_state": {"method": "r²SCAN+rVV10", "program": "our DFT code", "energy_above_hull_meV_per_atom": 50, "magnetic_order_without_4f_moments": "none"}, "notes_on_the_results": {"notes": ["ε∞ is 2.69 and ε₀ is 7.03, and 1/ε∞ − 1/ε₀, as a mean over directions, is 0.228. The longitudinal polar modes that screen most lie between 20 and 155 meV. One mean stands for them only roughly.", "Electrons, at Γ: the conductivity mass is 4.1, and α uses ⟨√m⟩² = 4.5. Summed over the polar modes, α is 8.42, and with a mean phonon of 52 meV the length √(ħ/2mω) is 4.1 Å. The polaron is bound by 538 meV, and its mass is 280. With the band's anisotropy, the coupling adds to the polaron's mass, to first order, as α = 10.59 would in a round band. By direction and band, the masses run from about 1.9 to 24 or more, so one mass stands for them only roughly. The polaron's binding and mass count as no value, since so strongly coupled a carrier may well trap itself and hop, which a large polaron's model doesn't describe.", "Holes, at a point near k = (0.04, −0.3, 0.43): the conductivity mass is 12, and α uses ⟨√m⟩² = 11. Summed over the polar modes, α is 13.48, and with a mean phonon of 51 meV the length √(ħ/2mω) is 2.6 Å. The polaron is bound by 1130 meV, and its mass is 7900. With the band's anisotropy, the coupling adds to the polaron's mass, to first order, as α = 16.33 would in a round band. By direction and band, the masses run from about 4.1 to 39 or more, so one mass stands for them only roughly. The polaron's binding and mass count as no value, since so strongly coupled a carrier may well trap itself and hop, which a large polaron's model doesn't describe.", "Each band within 0.12 eV of an edge is calculated out to 0.4 Å⁻¹ from it, and interpolated smoothly between the calculated directions. The conductivity mass is from the carriers' mean squared speed in those bands, by Boltzmann's weights. Their kT is set to two fifths of the phonons' energy, so that a parabolic band's current would be carried at that energy.", "For the coupling and the range of masses, a band is taken as a parabola in each direction, which understates α and the polaron's mass where it flattens further out. Where it doesn't reach the phonons' energy, the parabola is fitted where it comes nearest to that, and is rough. In the coupling, a split-off band counts by its Boltzmann factor at 300 K, or is left out if it's over 0.04 eV away and flat in some direction. A polaron's mass is the conductivity mass times the factor that Feynman's whole solution gives for the ellipsoid that best fits its band."]}, "run_times": {"this_property": ["Our DFT code, r²SCAN+rVV10 finite-difference Γ-point phonons with their ground state (36 atoms, 30 k-points): 82 min on 16 vCPUs (Intel Xeon).", "Our DFT code, r²SCAN DFPT permittivity and Born charges with their ground state (36 atoms, 30 k-points): 4.7 min on 16 vCPUs (Intel Xeon).", "Our DFT code, r²SCAN+rVV10 single point with band energies, 3 runs (36 atoms, 30 k-points): from 15 s (bands at 1 k-point) to 53 s (bands at 393 k-points) on 16 vCPUs (Intel Xeon), summing to 1.9 min.", "Together these used 24 vCPU-hours."]}}